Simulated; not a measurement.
{"material": "amorphous Al₂O₃", "defect": "interstitial Br", "method": "These results are calculated by density functional theory, in the hybrid HSE06 unless a key names another functional. The film is modelled by 6 periodic cells, with no surface, which were chosen from 8 for a low energy and a wide gap. First the learned potential PET-MAD-S 1.6 quenched them from the melt at about 60 K/ps, with springs to keep hot anions from pairing. r²SCAN then aged each by keeping whichever of over 100 local disturbances lowered it, and r²SCAN+rVV10 relaxed it to zero stress. Plain r²SCAN then relaxed its atoms once more. Each site is a random hollow of a cell. The film only relaxes about the defect, and isn't melted or annealed with it, so an impurity that was there during growth may be bonded otherwise. The search can move the defect by a bond or more, and to another place at each charge. Our plane-wave PAW DFT code relaxed each charge at fixed volume and spin, first in r²SCAN (500 eV) from distorted starts and from the neighbouring charges' structures, and then in HSE06 (450 eV) from the best of those, at the k-point (¼, ¼, ¼), with Γ too for the band edges. Spin–orbit coupling and zero-point motion are left out. Charged cells have Kumagai and Oba's correction, and vertical levels that of Gake et al., both in our own code, with the film's dielectric constants from perturbation theory in r²SCAN, at Γ in one to three of its cells.", "known_error": "In our tests, mostly on vacancies, H and main-group guests in oxides and nitrides, a site's thermodynamic level in HSE06 moved by 0.05 eV in VASP at the same structures (root mean square), by 0.2 in a cell four times as large, and by 0.2 with 60% more starts, which moved a mean of six sites by 0.1. Most hardly moved, and a few by 1 eV or more. Those starts moved HSE06's vertical levels by 0.4 eV, and formation energies in both HSE06 and r²SCAN by 0.2, apart from two sites in Si₃N₄. Where we compared them, HSE06's gaps of such cells lay from about 1.5 eV under measured ones (SiO₂ and AlN) to about 1 over (Nb₂O₅), so whether a level near an edge is in a real film's gap isn't settled.", "check_against_measurements": "In HSE06, eleven vertical levels in amorphous oxides were 0.9 eV from measured absorption, photoemission and detrapping energies (root mean square), which misses our bar of 0.6, though an absorption also has the attraction that these leave out. The error in a change was 1.2 eV, against 2.1 for predicting none. HSE06's thermodynamic levels in two silicate glasses failed against redox potentials in melts: under 80% of pairs were in order, and changes were worse than predicting none. A melt compensates each charge and these cells don't, and the errors follow the defect's charge, by about 1 eV for each unit.", "definitions": "A level is the Fermi level at which two relaxed charges are equal in energy, whatever barrier lies between them. A vertical level keeps the atoms of its first charge, and has no attraction between electron and hole. Each method's edges are its own highest filled and lowest empty levels of the same cell with nothing added. They can be tail states, and they and the film's own traps can lie on the miscoordinated atoms that a fast quench leaves. U is the level at which a charge gains an electron less that at which it loses one. It is given only at sites where every carrier is on or beside the defect, so its mean needn't be the difference of the mean levels. A carrier counts as spread if under about half of it lies in a sphere of 15 atoms' volume. So small a cell can't hold a shallow, hydrogen-like state. A state with no unpaired electron is spin-restricted. Each method has its own state of each charge, which is the lowest that it found, except that one with a spread carrier has to be 0.7 eV lower to count, and one with a carrier trapped elsewhere 0.5 eV. Charges that weren't tried can be lower, as the film itself can trap further carriers. A bond is any contact within 0.45 Å of the covalent radii's sum that no third atom bridges at over 80°. Formation energies have the Fermi level at the method's own valence edge, and exchange atoms with solid Br₂. They leave out what the glass itself gained, where undoing the defect shows a gain. An atom's spin or share is that in its Voronoi cell.", "charges_tried": ["+1", "0", "−1"], "site": "2 of 6", "place_angstrom": [5.18, 2.97, 8.37], "the_host_cells_atoms_by_number_of_bonds_in_r2scan": {"Al": {"4": 15, "5": 23, "6": 6}, "O": {"3": 53, "4": 13}}, "structure_before_relaxing_made_from_the_r2scan_host": {"lattice_angstrom": [[10.613, 0.201, -0.081], [0.205, 10.437, 0.081], [-0.082, 0.079, 10.507]], "positions_angstrom": {"Al1": [0.09, 1.56, 0.84], "Al2": [10.36, 4.73, 2.03], "Al3": [6.08, 9.12, 5.41], "Al4": [9.08, 7.19, 0.72], "Al5": [10.92, 10.19, 6.19], "Al6": [1.1, 4.56, 4.69], "Al7": [6.62, 8.23, 0.24], "Al8": [9.06, 8.56, 5.36], "Al9": [1.17, 6.33, 0.69], "Al10": [4.14, 3.89, 6.07], "Al11": [7.08, 5.2, 1.77], "Al12": [8.58, 2.74, 2.85], "Al13": [2.58, 0.48, 10.49], "Al14": [9.51, 4.34, 10.03], "Al15": [2.22, 7.5, 3.26], "Al16": [2.23, 0.08, 2.8], "Al17": [2.49, 2.92, 2.47], "Al18": [5.13, 1.25, 6.06], "Al19": [7.21, 7.86, 8.08], "Al20": [0.53, 5.56, 7.91], "Al21": [8.42, 10.6, 7.16], "Al22": [1.73, 3.21, 9.79], "Al23": [7.7, 0.56, 4.2], "Al24": [4.94, 3.39, 0.65], "Al25": [4.23, 6.46, 1.15], "Al26": [4.42, 6.78, 4.52], "Al27": [8.57, 10.39, 1.24], "Al28": [3.4, 0.84, 7.99], "Al29": [3.11, 9.39, 5.75], "Al30": [7.22, 7.48, 3.51], "Al31": [3.38, 5.25, 9.05], "Al32": [4.31, 8.61, 8.99], "Al33": [5.32, 0.55, 1.58], "Al34": [9.28, 2.84, 5.79], "Al35": [1.35, 7.0, 5.89], "Al36": [0.6, 8.96, 0.97], "Al37": [8.89, 1.88, 8.99], "Al38": [0.77, 8.59, 8.83], "Al39": [8.07, 4.79, 7.88], "Al40": [5.87, 0.5, 9.29], "Al41": [1.98, 2.05, 5.36], "Al42": [5.67, 2.74, 3.42], "Al43": [5.21, 6.2, 7.2], "Al44": [8.29, 5.3, 4.63], "O45": [8.32, 8.74, 7.01], "O46": [2.55, 9.13, 3.89], "O47": [5.61, 7.96, 4.1], "O48": [4.9, 7.86, 0.37], "O49": [7.68, 9.16, 4.2], "O50": [2.32, 1.61, 3.64], "O51": [1.3, 4.11, 2.92], "O52": [4.42, 4.56, 7.69], "O53": [2.65, 3.84, 5.13], "O54": [8.09, 3.51, 9.12], "O55": [4.93, 5.49, 5.53], "O56": [3.56, 0.18, 1.6], "O57": [6.92, 5.65, 3.52], "O58": [7.93, 7.68, 9.81], "O59": [6.89, 6.04, 7.9], "O60": [4.64, 10.19, 5.4], "O61": [0.76, 0.08, 1.77], "O62": [8.58, 7.0, 4.72], "O63": [9.1, 1.82, 7.19], "O64": [3.36, 1.94, 6.51], "O65": [9.35, 4.43, 3.54], "O66": [6.83, 9.94, 0.89], "O67": [7.57, 0.63, 8.7], "O68": [8.4, 4.39, 6.17], "O69": [5.33, 2.82, 5.15], "O70": [6.1, 9.01, 8.99], "O71": [10.71, 7.76, 10.08], "O72": [4.14, 6.87, 8.51], "O73": [3.13, 7.54, 5.64], "O74": [3.75, 6.57, 2.88], "O75": [10.49, 2.8, 9.6], "O76": [10.85, 8.54, 5.49], "O77": [1.85, 2.16, 0.93], "O78": [9.48, 8.92, 1.32], "O79": [8.15, 2.31, 4.53], "O80": [1.4, 6.33, 4.22], "O81": [1.78, 4.55, 8.55], "O82": [2.77, 6.14, 10.64], "O83": [0.5, 5.4, 6.19], "O84": [0.35, 2.83, 5.37], "O85": [1.73, 7.82, 1.67], "O86": [5.88, 7.9, 6.69], "O87": [1.59, 0.27, 5.76], "O88": [7.36, 7.29, 1.71], "O89": [10.36, 6.49, 1.81], "O90": [0.6, 4.6, 0.35], "O91": [8.48, 0.91, 2.59], "O92": [5.16, 1.19, 7.84], "O93": [9.6, 5.42, 8.55], "O94": [9.32, 0.88, 0.03], "O95": [9.36, 10.47, 5.44], "O96": [4.26, 3.12, 2.33], "O97": [1.21, 7.22, 7.77], "O98": [6.96, 3.41, 2.33], "O99": [9.81, 3.02, 1.61], "O100": [6.74, 0.37, 5.86], "O101": [2.28, 1.61, 9.1], "O102": [5.49, 5.13, 0.93], "O103": [5.94, 1.0, 3.18], "O104": [5.6, 1.76, 0.26], "O105": [8.56, 5.19, 0.74], "O106": [3.3, 9.5, 7.62], "O107": [3.5, 3.78, 10.14], "O108": [4.25, 10.33, 9.73], "O109": [1.6, 9.6, 10.1], "O110": [10.49, 9.99, 7.86], "Br111": [5.18, 2.97, 8.37]}}, "gap_in_hse06_ev": 5.55, "gap_in_r2scan_ev": 4.45, "levels": [{"charges": "+1/0", "above_valence_edge_in_hse06_ev": 2.32, "below_conduction_edge_in_hse06_ev": 3.23, "above_valence_edge_in_r2scan_ev": 1.43}, {"charges": "0/−1", "above_valence_edge_in_hse06_ev": 1.74, "below_conduction_edge_in_hse06_ev": 3.82, "above_valence_edge_in_r2scan_ev": 0.95}, {"charges": "+1/−1", "above_valence_edge_in_hse06_ev": 2.03, "below_conduction_edge_in_hse06_ev": 3.52, "above_valence_edge_in_r2scan_ev": 1.19}], "vertical_levels": [{"from_charge": "+1", "to_charge": "0", "above_valence_edge_in_hse06_ev": 5.15, "below_conduction_edge_in_hse06_ev": 0.41}, {"from_charge": "0", "to_charge": "+1", "above_valence_edge_in_hse06_ev": -0.23, "below_conduction_edge_in_hse06_ev": 5.78, "notes_on_hse06": ["Here it lies within the valence band."]}, {"from_charge": "0", "to_charge": "−1", "above_valence_edge_in_hse06_ev": 3.87, "below_conduction_edge_in_hse06_ev": 1.68}], "u_by_charge_in_hse06_ev": {"0": -0.59}, "states_in_hse06": [{"charge": "+1", "unpaired_electrons": 0, "carriers": "on or beside the defect", "lowest_of_the_charges_tried_at_fermi_levels": "below 2.03 eV", "formation_energy_in_r2scan_ev": 0.82, "correction_included_in_hse06_ev": 0.48, "bonds_of_the_added_Br": "O at 1.87, O at 2.24, Al at 2.53 Å", "new_bonds_between_anions": ["O52–Br111 at 1.87 Å"], "other_minima": [{"uncorrected_energy_over_this_in_hse06_ev": 0.26, "unpaired_electrons": 0}], "unpaired_electrons_tried_in_either_method": [0, 2], "starts": {"HSE06": 2, "r²SCAN": 17}, "largest_force_ev_per_angstrom": 0.029, "relaxed_positions_of_atoms_that_moved_over_0.15_angstrom": {"Al43": [5.31, 6.4, 7.14], "O52": [4.46, 4.36, 7.76], "O59": [7.01, 6.19, 7.76], "O92": [5.12, 1.03, 7.78], "Br111": [6.01, 3.66, 8.53]}}, {"charge": "0", "unpaired_electrons": 1, "carriers": "on or beside the defect", "formation_energy_in_r2scan_ev": 2.25, "bonds_of_the_added_Br": "O at 2.30, Al at 2.53 Å", "atoms_with_most_spin": [{"atom": "Br111", "spin": 0.53}, {"atom": "O52", "spin": 0.35, "from_the_added_atom_angstrom": 2.3, "bonds": "Al at 1.81, Al at 1.87, Al at 1.93, Br at 2.30 Å"}], "unpaired_electrons_tried_in_either_method": [1], "starts": {"HSE06": 1, "r²SCAN": 15}, "largest_force_ev_per_angstrom": 0.016, "relaxed_positions_of_atoms_that_moved_over_0.15_angstrom": {"Al13": [2.65, 0.3, 10.41], "Al19": [7.36, 7.87, 8.25], "Al29": [3.03, 9.42, 5.6], "Al31": [3.28, 5.36, 9.14], "Al32": [4.47, 8.67, 8.39], "O48": [5.06, 7.86, 0.86], "O52": [4.11, 4.72, 7.59], "O54": [8.24, 3.5, 9.17], "O59": [6.92, 6.19, 7.79], "O70": [6.17, 8.92, 9.09], "O86": [5.53, 8.11, 6.84], "O88": [7.5, 7.27, 1.79], "O92": [5.08, 0.79, 7.71], "O106": [3.14, 9.51, 7.45], "O108": [4.23, 10.12, 9.6], "Br111": [5.91, 3.42, 8.17]}}, {"charge": "−1", "unpaired_electrons": 0, "lowest_of_the_charges_tried_at_fermi_levels": "above 2.03 eV", "formation_energy_in_r2scan_ev": 3.2, "correction_included_in_hse06_ev": -0.09, "bonds_of_the_added_Br": "Al at 2.45, Al at 2.60, Al at 2.78 Å", "unpaired_electrons_tried_in_either_method": [0], "starts": {"HSE06": 1, "r²SCAN": 11}, "largest_force_ev_per_angstrom": 0.02, "relaxed_positions_of_atoms_that_moved_over_0.15_angstrom": {"Al13": [2.64, 0.27, 10.41], "Al19": [7.33, 7.84, 8.25], "Al28": [3.29, 0.75, 7.91], "Al29": [3.04, 9.42, 5.6], "Al31": [3.21, 5.39, 9.06], "Al32": [4.49, 8.69, 8.4], "Al42": [5.61, 2.69, 3.29], "O48": [5.07, 7.87, 0.89], "O52": [3.81, 5.0, 7.43], "O54": [8.19, 3.53, 9.23], "O55": [5.09, 5.53, 5.53], "O69": [5.16, 2.78, 4.96], "O70": [6.18, 8.93, 9.1], "O72": [4.21, 6.97, 8.7], "O81": [1.62, 4.57, 8.68], "O86": [5.52, 8.12, 6.85], "O88": [7.51, 7.34, 1.79], "O92": [5.05, 0.67, 7.68], "O104": [5.5, 1.69, 0.16], "O106": [3.11, 9.49, 7.45], "O107": [3.54, 3.82, 9.95], "O108": [4.22, 10.11, 9.62], "Br111": [5.98, 3.27, 7.7]}}]}